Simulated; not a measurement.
{"formula": "C6H18F4O2P2Si", "space_group": "P2_1/c", "property": "Bader charges", "method": {"name": "r²SCAN+rVV10, with Bader's analysis of the density", "program": "our DFT code", "known_error": "In our tests on over 100 crystals, our DFT code's and VASP's mean charges of an element differed by 0.01 e in the median, and by about 0.3 e at most, in perchlorates, where our DFT code's match a calculation with all the electrons."}, "notes": ["Sites are numbered by element in the order of the structure's list, and are given only where an element's atoms differ by 0.05 e or more.", "A Bader charge is not an oxidation state: in a salt it's usually smaller, and in an alloy it also counts how the atoms share the space.", "Our own script averages the atoms' charges, and gives any maximum of the density on a bond between two like atoms of a non-metal or metalloid to those atoms.", "The remaining notes are on the crystal's structure and ground state.", "In a crystal of molecules, the gap in r²SCAN+rVV10 was typically 35 to 45% narrower than by G₀W₀ in our tests."], "structure": {"cell": {"a": 6.138, "b": 9.343, "c": 11.269, "beta": 116.39}, "sites": [["H", "4e", 0.1587, 0.2128, 0.4212], ["H", "4e", 0.174, 0.0849, 0.6353], ["H", "4e", 0.1915, 0.707, 0.9117], ["H", "4e", 0.2803, 0.1993, 0.3047], ["H", "4e", 0.2838, 0.0472, 0.4004], ["H", "4e", 0.2788, 0.59, 0.1209], ["H", "4e", 0.2804, 0.681, 0.7809], ["H", "4e", 0.4516, 0.0181, 0.7627], ["H", "4e", 0.4625, 0.7118, 0.4227], ["Si", "2a", 0, 0, 0], ["C", "4e", 0.1818, 0.1426, 0.3502], ["C", "4e", 0.2684, 0.5107, 0.1895], ["C", "4e", 0.2783, 0.7452, 0.3554], ["P", "4e", 0.1115, 0.5898, 0.2736], ["O", "4e", 0.0981, 0.0202, 0.871], ["F", "4e", 0.1732, 0.1418, 0.0787], ["F", "4e", 0.2332, 0.6113, 0.5839]], "relaxed_in": "r²SCAN+rVV10", "starting_structure": "a measured one from the Crystallography Open Database"}, "values": {"mean_charges_e": {"H": 0.09, "Si": 3.4, "C": -0.79, "P": 3.22, "O": -1.59, "F": -0.88}, "charges_of_unlike_sites_e": {"H1": 0.12, "H2": 0.07, "H3": 0.06, "H4": 0.09, "H5": 0.04, "H6": 0.06, "H7": 0.11, "H8": 0.14, "H9": 0.11}, "mean_basin_volumes_Å3": {"H": 6.1, "Si": 2.4, "C": 12.8, "P": 4.8, "O": 15.1, "F": 14.8}}, "ground_state": {"method": "r²SCAN+rVV10", "program": "our DFT code", "energy_above_hull_meV_per_atom": 0, "magnetic_order": "none"}, "notes_on_the_results": {"notes": ["The remaining notes are on the crystal's structure and ground state.", "Its volume ends 6% smaller than in the measured structure from which it began. The calculation leaves out thermal and zero-point expansion."]}, "run_times": {"this_property": ["Our DFT code, r²SCAN+rVV10 single point with Bader charges (66 atoms, 72 k-points): 36 s on 16 vCPUs (Intel Xeon)."]}}